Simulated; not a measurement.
{"series": "cyclo[CCCH2CHCHCCH2CH]*, on the clean faces of conductors", "what_changes": "the face", "about": "These values are gathered from the members' own records, and the series may have further members that aren't given here. A pair of members is compared in the methods that have both. The methods disagree on it if two put it in opposite orders, each by more than any stated margin, and it's otherwise too close to tell if one is within that margin. Signs are counted likewise. A percentage is null where the mean size is within the margin. Agreement between methods doesn't show that they're right.", "quantities": [{"quantity": "the energy of 8 CH4(g) → cyclo[CCCH2CHCHCCH2CH]* + 12.5 H2(g), in eV", "methods_and_checks": ["Plane-wave PAW DFT. rev-vdW-DF2 made the structures and vibrations, from starts that learned potentials proposed, and r²SCAN+rVV10, optB88-vdW and RPBE are single points on those structures. optB88-vdW is close kin to rev-vdW-DF2, so their agreement shows little, and RPBE has no dispersion, so it binds large fragments too weakly. A star marks what is adsorbed. Each fragment is alone in its cell on a clean face, where a film that grows is crowded and rough. Energies are electronic, with no zero-point energy unless they say so. Against 9 binding energies of H, O and small molecules on Ru, Rh and Ir, derived from measurements, the mean absolute error was 0.33 eV (29% of the mean size) in rev-vdW-DF2, 0.49 (43%) in r²SCAN+rVV10, 0.33 (29%) in optB88-vdW and 0.29 (25%) in RPBE. In rev-vdW-DF2, all of them were too strong. RPBE's error is mostly that of NH₃ and two alkanes, which it binds too weakly or not at all. In rev-vdW-DF2, 7 differences between them of over 0.2 eV (0.61 on average) were 25% off, and 100% had the right sign. So rev-vdW-DF2 missed our pass mark (0.2 eV and 25%, with differences under 50% off and 85% right in sign). Trends between faces are barely tested. No measured case had a halogen, a precursor or a large ligand, or was on Mo or a compound."], "members": [{"member": "Rh(111)", "rev-vdW-DF2": 7.53, "r²SCAN+rVV10": 8.39, "optB88-vdW": 7.73, "RPBE": 10.68}, {"member": "Rh(211)", "rev-vdW-DF2": 7.67, "r²SCAN+rVV10": 8.53, "optB88-vdW": 7.88, "RPBE": 11.0}], "agreement": {"margin": 0.05, "all methods but RPBE": {"on_each_member's_sign": {"agree": 2, "disagree": 0}, "on_each_pair's_order": {"agree": 1, "disagree": 0}}, "all methods": {"on_each_member's_sign": {"agree": 2, "disagree": 0}, "on_each_pair's_order": {"agree": 1, "disagree": 0}}, "r²SCAN+rVV10 against rev-vdW-DF2": {"on_each_member's_sign": {"agree": 2, "disagree": 0}, "on_each_pair's_order": {"agree": 1, "disagree": 0}, "mean_difference": 0.86, "mean_absolute_difference_as_percent_of_the_mean_size": 11.3, "mean_absolute_difference_in_changes_between_members_as_percent_of_their_mean_size": 0.0}, "optB88-vdW against rev-vdW-DF2": {"on_each_member's_sign": {"agree": 2, "disagree": 0}, "on_each_pair's_order": {"agree": 1, "disagree": 0}, "mean_difference": 0.205, "mean_absolute_difference_as_percent_of_the_mean_size": 2.7, "mean_absolute_difference_in_changes_between_members_as_percent_of_their_mean_size": 7.1}, "RPBE against rev-vdW-DF2": {"on_each_member's_sign": {"agree": 2, "disagree": 0}, "on_each_pair's_order": {"agree": 1, "disagree": 0}, "mean_difference": 3.24, "mean_absolute_difference_as_percent_of_the_mean_size": 42.6, "mean_absolute_difference_in_changes_between_members_as_percent_of_their_mean_size": 128.6}}}]}